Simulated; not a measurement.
{"formula": "Zr2MnIn", "space_group": "Pmma", "property": "magnetic moments under pressure", "method": {"name": "r²SCAN, from cells of slightly less and more volume with the shape and atoms relaxed, at 0 K", "program": "dft", "known_error": "In our tests of r²SCAN on three strongly magnetic metals, the net moment's fall with pressure was within 12% of the measured one in two of them, but three times too small in YFe₂, and in 29 crystals whose d ln m/d ln V was 1 or more, another meta-GGA found no magnetic order in half, and typically differed by a factor of two in the rest."}, "notes": ["The remaining notes are on the crystal's structure and ground state.", "r²SCAN can give a metal moments that are too large, or that the real one lacks, and can choose the wrong order."], "caution": "The crystal's structure or ground state is in some doubt; see the notes after the results.", "structure": {"cell": {"a": 4.776, "b": 6.791, "c": 5.102}, "sites": [["Zr", "4k", 0.25, 0.2261, 0.2149], ["Mn", "2e", 0.25, 0, 0.6648], ["In", "2f", 0.25, 0.5, 0.7167]], "relaxed_in": "r²SCAN", "starting_structure": "a calculated one from the Alexandria database"}, "values": {"log_moment_slope_with_log_volume": 0.78, "hydrostatic_bulk_modulus_GPa": 93.8}, "ground_state": {"method": "r²SCAN", "program": "dft", "energy_above_hull_meV_per_atom": 108, "magnetic_order": "antiferromagnetic"}, "notes_on_the_results": {"notes": ["With 2% less and more volume (steps of 0.02 in ln V), and the shape and atoms relaxed, in the same magnetic order, the pressure changes by +1.95 and −1.81 GPa, which is a bulk modulus of 93.8 GPa. Each 1% of volume changes a by 0.27%, b by 0.44% and c by 0.29%.", "The integral of the spin density's size, which is 1.19 μB per atom, changes by −1.57% when squeezed and by +1.54% when stretched, so d ln m/d ln V is 0.78.", "The remaining notes are on the crystal's structure and ground state.", "The crystal's relaxation began in space group P4/mmm with 4 atoms in the primitive cell, and didn't keep that symmetry.", "Against the structure on which the magnetic orders were first compared, the lowest one's relaxation strains the crystal by up to 3.4% and shifts atoms by up to 0.42 Å."]}, "run_times": {"this_property": ["r²SCAN relaxation in a fixed cell, 8 runs (16 atoms, 288 k-points, spin-polarised): from 20 s (2 steps) to 3.0 min (4 steps) on 16 vCPUs, summing to 9.5 min."]}}